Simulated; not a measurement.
{"formula": "Co2Al5", "space_group": "P6_3/mmc", "property": "relaxed structure and ground state", "method": {"name": "LAK", "program": "VASP 6.6.1", "in_general": "The crystal is relaxed with density functional theory in VASP, a plane-wave PAW code, using LAK, a meta-GGA functional, with spin. DFT starts from a learned potential's guess (PET-MAD or PET-OMat) where that lies near the starting structure, and from the starting structure too where the guess goes far. A few collinear magnetic orders are tried wherever a moment survives, and the relaxation keeps the starting symmetry unless such an order lowers it. All this is at 0 K, for perfectly ordered crystals, without zero-point energy, spin–orbit coupling, a Hubbard U or long-range dispersion forces. VASP gives the energies, forces and stresses, and our own optimiser moves the atoms and the cell, with the stress corrected for the finite cutoff."}, "values": {"volume_Å3_per_atom": 13.71, "density_g_per_cm3": 4.37, "formation_energy_eV_per_atom": -0.284, "band_gap_eV": 0.0, "magnetic_order": "none"}, "structure": {"cell": {"a": 7.651, "c": 7.57}, "sites": [["Co", "2c", "1/3", "2/3", 0.25], ["Co", "6h", 0.8742, 0.7484, 0.25], ["Al", "2a", 0, 0, 0], ["Al", "6h", 0.5317, 0.0634, 0.25], ["Al", "12k", 0.194, 0.388, 0.0602]], "relaxed_in": "LAK", "starting_structure": "a measured one from the Crystallography Open Database", "before_relaxation": {"space_group": "P6_3/mmc", "cell": {"a": 7.656, "c": 7.539}, "sites": [["Co", "2c", "1/3", "2/3", 0.25], ["Co", "6h", 0.872, 0.744, 0.25], ["Al", "2a", 0, 0, 0], ["Al", "6h", 0.533, 0.066, 0.25], ["Al", "12k", 0.196, 0.392, 0.061]]}}, "measured": ["Measured at an unlisted temperature: a = 7.656 Å and c = 7.539 Å (Bradley and Cheng, Zeitschrift für Kristallographie, 1938; COD 1010445). Cells that old were often given in kX units, and so may be 0.2% too short. The relaxed volume is 0.3% larger. In the measured cell, the relaxed fractional coordinates put every atom within 0.03 Å of its measured place."], "notes_on_the_results": {"notes": ["Relaxed Co₂Al₅: space group P6_3/mmc, 28 atoms in the primitive cell, 13.71 Å³ per atom, 4.37 g/cm³", "Neighbours: Co1 has 9 Al (6 at 2.34 and 3 at 2.63 Å). Co2 has 10 Al (2 at 2.42, 4 at 2.52 and 4 at 2.68 Å) and 2 Co at 2.89 Å [icosahedron]. Al1 has 6 Co at 2.52 Å and 6 Al at 2.61 Å [icosahedron]. Al2 has 3 Co (2 at 2.42 and 1 at 2.63 Å) and 10 Al (4 at 2.74, 4 at 2.97 and 2 at 3.10 Å). Al3 has 4 Co (1 at 2.34, 1 at 2.52 and 2 at 2.68 Å) and 8 Al at 2.61 to 2.97 Å.", "Formation energy: −0.284 eV per atom, from ferromagnetic fcc Co (space group Fm-3m; LAK puts this form 66 meV per atom lower than hcp Co) and fcc Al (space group Fm-3m).", "Magnetism: no moments. No lower state came from starting with parallel or opposed spins.", "Band gap (LAK): none, so it is a metal. The density of states at the Fermi level, averaged over about 0.1 eV, is 0.13 per eV per atom."]}, "run_times": {"this_calculation": ["The learned potential PET-OMat, first guess at the structure, which DFT may not use (28 atoms): 12 s on 4 vCPUs (AMD EPYC).", "VASP, LAK single point, 5 runs (28 atoms, light settings): from 10 min (80 k-points) to 25 min (80 k-points, spin-polarised) on 4 vCPUs (AMD EPYC), summing to 86 min.", "VASP, LAK single point, 4 runs: from 10 min (28 atoms, 162 k-points) to 36 min (56 atoms, 48 k-points, spin-polarised, light settings) on 16 vCPUs (AMD EPYC), summing to 78 min.", "The learned potential PET-OMat, finite-difference Hessian to precondition DFT's relaxation (28 atoms): 9 s on 4 vCPUs (Intel Xeon).", "VASP, LAK relaxation (28 atoms, 4×4×4 k-mesh, 5 steps): 16 min on 16 vCPUs (AMD EPYC).", "VASP, LAK single point with band energies (28 atoms, 150 k-points, bands at 56 k-points): 20 min on 16 vCPUs (Intel Xeon).", "Together these used 36 vCPU-hours."]}}